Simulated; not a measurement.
{"formula": "GeO2", "space_group": "R32", "property": "Bader charges", "method": {"name": "r²SCAN, with Bader's analysis of the density", "program": "our DFT code", "known_error": "In our tests on over 100 crystals, our DFT code's and VASP's mean charges of an element differed by 0.01 e in the median, and by about 0.3 e at most, in perchlorates, where our DFT code's match a calculation with all the electrons."}, "notes": ["A Bader charge is not an oxidation state: in a salt it's usually smaller, and in an alloy it also counts how the atoms share the space.", "Our own script averages the atoms' charges, and gives any maximum of the density on a bond between two like atoms of a non-metal or metalloid to those atoms.", "The remaining notes are on the crystal's structure and ground state.", "The gap in r²SCAN is typically 20 to 30% too narrow, by our tests."], "values": {"mean_charges_e": {"Ge": 2.56, "O": -1.28}, "mean_basin_volumes_Å3": {"Ge": 7.9, "O": 18.6}}, "structure": {"cell": {"a": 8.405, "c": 8.317}, "sites": [["Ge", "9d", 0.2163, 0, 0], ["O", "9d", 0.8017, 0, 0], ["O", "9e", 0.3212, 0, 0.5]], "relaxed_in": "r²SCAN", "starting_structure": "a calculated one from the Alexandria database"}, "ground_state": {"method": "r²SCAN", "program": "our DFT code", "energy_above_hull_meV_per_atom": 118, "magnetic_order": "none"}, "notes_on_the_results": {"notes": ["The basins leave out 20% of the cell, where the density is under 0.001 electrons per bohr³.", "The remaining notes are on the crystal's structure and ground state.", "The crystal lies 118 meV per atom above another structure of this formula, one from the Materials Project in space group P4_2/mnm."]}, "run_times": {"this_property": ["Our DFT code, r²SCAN single point with Bader charges (9 atoms, 250 k-points): 11 s on 4 vCPUs (AMD EPYC)."]}}